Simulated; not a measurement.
{"formula": "C16H24N2NiO10S2", "space_group": "P-1", "property": "refractive index and optical absorption", "method": {"name": "r²SCAN+rVV10 by independent particles, moved to HSE06's gap, without excitons, local fields, phonons or spin–orbit coupling", "program": "dft", "known_error": "We have no test on magnets, and in our tests on 54 other crystals with direct gaps over 1.2 eV, it missed the refractive index measured below the gap by 3% on average."}, "notes": ["In a magnet one shift for all transitions is crude, and those within an ion's own shell, which colour many such crystals, are missing.", "The onsets share the error of HSE06's gap. In our tests on 44 magnetic insulators of 3d metals, HSE06 missed the measured gap, mostly an edge of absorption, by 0.7 eV on average, and was usually too wide.", "Coordinates of k are in the reciprocal axes of the conventional cell.", "The remaining notes are on the crystal's structure and ground state.", "Without a U, the gap in r²SCAN+rVV10 of a compound with moments on an open d shell can be several times too narrow.", "r²SCAN+rVV10 can choose the wrong magnetic order, or give one to a crystal that really has none."], "caution": "The crystal's structure or ground state is in some doubt; see the notes after the results.", "structure": {"cell": {"a": 4.741, "b": 8.497, "c": 13.005, "alpha": 86.84, "beta": 78.58, "gamma": 86.1}, "sites": [["N", "2i", 0.2704, 0.7272, 0.7078], ["H", "2i", 0.0749, 0.5708, 0.3296], ["H", "2i", 0.1121, 0.1405, 0.1607], ["H", "2i", 0.1566, 0.7695, 0.0962], ["H", "2i", 0.2075, 0.4148, 0.4834], ["H", "2i", 0.2066, 0.6703, 0.8666], ["H", "2i", 0.2173, 0.1666, 0.5826], ["H", "2i", 0.3026, 0.839, 0.2885], ["H", "2i", 0.3909, 0.0404, 0.1121], ["H", "2i", 0.3699, 0.5264, 0.1518], ["H", "2i", 0.3878, 0.3339, 0.6134], ["H", "2i", 0.4374, 0.7978, 0.0057], ["H", "2i", 0.4546, 1.0071, 0.3201], ["Ni", "1a", 0, 0, 0], ["C", "2i", 0.2576, 0.4856, 0.3201], ["C", "2i", 0.2653, 0.1361, 0.7906], ["C", "2i", 0.3329, 0.4, 0.4053], ["C", "2i", 0.3424, 0.6439, 0.7917], ["C", "2i", 0.4159, 0.2082, 0.5991], ["C", "2i", 0.4227, 0.4627, 0.2205], ["C", "2i", 0.4287, 0.7072, 0.6086], ["C", "2i", 0.4998, 0.1187, 0.6937], ["O", "2i", 0.0499, 0.8296, 0.7184], ["O", "2i", 0.049, 0.2273, 0.7878], ["O", "2i", 0.2304, 0.1086, 0.0917], ["O", "2i", 0.2305, 0.7862, 0.0191], ["O", "2i", 0.3077, 0.0549, 0.8726], ["S", "2i", 0.2972, 0.8262, 0.5136]], "relaxed_in": "r²SCAN+rVV10", "starting_structure": "a measured one from the Crystallography Open Database"}, "values": {"refractive_index_at_long_wavelengths": 1.77, "electronic_permittivity": 3.12, "refractive_index_at_589_nm": 1.82, "refractive_index_at_589_nm_by_polarisation": {"at 39° from b": 1.54, "at 37° from c": 1.89, "at 51° from a": 1.99}, "birefringence_at_long_wavelengths": 0.396, "birefringence_at_589_nm": 0.456, "abbe_number": 19, "onset_of_direct_absorption_at_1_per_μm_eV": 3.91, "onset_above_band_gap_eV": 0.03, "onset_of_direct_absorption_at_10_per_μm_eV": 4.18, "direct_absorption_at_589_nm_per_μm": 0, "efficiency_of_an_ideal_solar_cell_0.5_μm_thick_by_direct_absorption_percent": 0.1}, "ground_state": {"method": "r²SCAN+rVV10", "program": "dft", "energy_above_hull_meV_per_atom": 222, "magnetic_order": "ferromagnetic", "kind_of_order_is_decided_in_this_method": false}, "notes_on_the_results": {"notes": ["Every transition is moved up by 0.79 eV, which makes the least direct gap 3.91 eV, as in HSE06. The band gap in HSE06 is 3.88 eV, and without a phonon or the flip of a spin nothing is absorbed between the two.", "The transition across r²SCAN+rVV10's least direct gap, at the zone-boundary point k = (0.5, 0, 0.5), is allowed: its Kane energy 2|p|²/m is 1.14 eV, as a mean over polarisations. That is summed over the 2 transitions within about 0.03 eV of the lowest.", "Some polarisation reaches 1 per μm at 3.91 eV, and at 4.11 eV all of them do, a spread of 0.20 eV. The first polarisation lies at 36° from c and the last at 28° from a, 86° apart.", "Up to 11 eV, the mean ε₂, smoothed by 0.1 eV, has peaks of 4.7 at 4.8 eV, 2.1 at 7.9 eV and 1.9 at 9.2 eV.", "The remaining notes are on the crystal's structure and ground state.", "The magnetic order is undecided, since the lowest states are too close to rank with confidence."]}, "run_times": {"this_property": ["HSE06 single point with band energies (55 atoms, 16 k-points, bands at 5 k-points, spin-polarised): 2.2 min on 32 vCPUs (Intel Xeon).", "r²SCAN+rVV10 single point with independent-particle optics (55 atoms, 96 k-points, 228 bands, k·p interpolation between the k-points, spin-polarised): 2.0 min on 16 vCPUs (AMD EPYC).", "r²SCAN+rVV10 single point with independent-particle optics (55 atoms, 96 k-points, 1 k-point for the optics, 81 empty bands, spin-polarised): 85 s on 16 vCPUs (AMD EPYC).", "Together these used 2.1 vCPU-hours."]}}